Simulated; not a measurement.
{"formula": "LiNpBe2H8", "space_group": "P-3m1", "property": "magnetic ground state among collinear orders", "method": {"name": "r²SCAN", "program": "dft", "known_error": "On compounds of Ce, Yb and the actinides in our tests, it told rightly whether a magnet has a net moment or is an antiferromagnet in 29 of 41, and gave moments to 30 of 43 that have no magnetic order."}, "notes": ["The moments are spins alone, and a site's is that within a sphere whose radius is about 0.4 of its atom's shortest bond.", "The values with spin–orbit coupling rest on a further run, with no atom moved and the spins started along c. All the others leave it out. A small change in an actinide's spin doesn't show that the coupling matters little.", "A partly filled 5f shell has several states in r²SCAN, and a calculation can end in one that is up to 0.1 eV per atom above the lowest, with another gap and another ranking of the magnetic orders.", "The moments on neptunium are the spins alone, without the orbital moment, which opposes the spin and is usually as large or larger. The real moments on neptunium, and their order, may be quite different, or they may vanish.", "r²SCAN puts the filled 5f levels of neptunium too high and the empty ones too low, so the real gap may be much wider than r²SCAN's.", "With spin–orbit coupling a gap in r²SCAN is usually too narrow, so it needn't be nearer the real one than the gap without."], "caution": "Some of these results are doubtful; see the notes after them.", "values": {"magnetic_order": "ferromagnetic", "kind_of_order_is_decided_in_this_method": false, "net_moment_μB_per_formula_unit": 4.0, "magnetisation_T": 0.4, "site_moments_μB": {"Np": 3.27}, "with_spin_orbit": {"sizes_of_spin_moments_μB": {"Np": 3.15}, "net_spin_moment_μB_per_formula_unit": 3.89}, "without_it_on_the_same_k_points": {"sizes_of_spin_moments_μB": {"Np": 3.27}, "net_spin_moment_μB_per_formula_unit": 4.0}, "list_of_orders": [{"order": "spins opposed in none of the Np–Np pairs at 4.52 Å and all at 6.54 Å", "energy_meV_per_magnetic_atom": -0.1}, {"order": "parallel spins", "energy_meV_per_magnetic_atom": 0}, {"order": "spins opposed in 1/3 of the Np–Np pairs at 4.52 Å and all at 6.54 Å", "energy_meV_per_magnetic_atom": 3.4}, {"order": "spins opposed in 2/3 of the Np–Np pairs at 4.52 Å and none at 6.54 Å", "energy_meV_per_magnetic_atom": 6.5}]}, "structure": {"cell": {"a": 4.519, "c": 6.541}, "sites": [["Li", "1a", 0, 0, 0], ["Np", "1b", 0, 0, 0.5], ["Be", "2d", "1/3", "2/3", 0.2697], ["H", "2d", "1/3", "2/3", 0.4994], ["H", "6i", 0.1607, 0.8393, 0.2145]], "relaxed_in": "r²SCAN", "starting_structure": "a calculated one from the Alexandria database"}, "ground_state": {"method": "r²SCAN", "program": "dft", "energy_above_hull_meV_per_atom": 12}, "notes_on_the_results": {"notes": ["By their coarse meshes of k-points, the list's energies can be several meV off.", "The magnetic order is undecided, since the lowest states are too close to rank with confidence. One of them has opposed spins and no net moment, and the values are for another.", "No state is clearly lower than this one, of those found from five collinear starts. The list's distances and energies, per Np, are from rougher runs with fewer k-points, on the structure relaxed from parallel spins. With the full k-points, and relaxed only where that promised a gain, the best other state lies 0.1 meV per Np lower. That is so slight that parallel spins are shown by convention. The gap depends on the order: in r²SCAN and on the same k-points, another state, with opposed spins and no net moment, has a gap that is 0.07 eV wider. The list leaves out further states, from +6.6 up."]}}